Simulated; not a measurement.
{"material": "amorphous Be₀.₉Ge₀.₁O₁.₁ on 4H-SiC", "family": "amorphous insulators on GaN and silicon carbide", "design": {"channel": "4H-SiC", "host": "Be", "guest": "Ge", "share": 0.1, "nitrogen": 0}, "what": "one periodic stack of amorphous Be₀.₉Ge₀.₁O₁.₁ and 4H-SiC(0001), with two interfaces", "formula": "Be58C120Ge6H24O82Si120", "method": "Quenched from the melt with the learned potential PET-MAD, and partly relaxed in r²SCAN with the channel's inner planes held. The barriers use this stack's line-up, HSE06 edges for the channel, and dielectric-dependent PBE0 edges for the vibrating glass. The channel is two mirrored halves, whose backs are capped with hydrogen and face each other across a gap.", "check_against_measurements": {"summary": "Barriers for holes were compared with 18 photoemission values from three groups, mostly of simple oxides on GaN. A change of insulator within one group's values was 0.63 eV off, against 1.03 eV for predicting no change, but among the metal oxides alone it was hardly better than predicting no change. Barriers for electrons failed the same check (1.6 eV off, no better than no change), and oxynitrides, the interface's own dipole and the other properties are unchecked.", "properties": {"barrier for holes": {"bar": "missed, with an error in a change of 0.63 eV, where 0.5 was allowed and predicting no change gives 1.03", "least_change_taken_as_resolved": "0.65 eV"}}, "failed": {"barrier for electrons": "an error in a change of 1.63 eV, against a bar of 0.50 and 1.60 for predicting no change"}}, "known_limit": "Against 12 measured cases on GaN and SiC, ten of this method's conduction edges were within about 0.8 eV, as often high as low. MgO's was about 3 eV too low, and that of an oxide of Al and Ti 1.5 eV too high. So a change in the barrier for electrons between insulators was no better than predicting none.", "caveats": ["By our own rule, a cell is partly crystallised if its cations' strongest Bragg peak is over half a perfect crystal's. Glassy ones have 0.15 to 0.4 of it, and some lie between.", "The hybrid's gaps of these glasses can miss those of real films by about 2 eV either way. Silica's is 9.9 eV against a measured 8.9 (Afanas'ev and Stesmans, 2000), and MgO's barriers on GaN are 2.3 eV for holes and 0.1 for electrons, against a measured 1.2 and 2.8 (Supardan and colleagues, 2019)."], "quench_ps": 14.4, "partly_crystallised": false, "strongest_bragg_peak_of_the_cations": 0.186, "barriers_ev": {"electrons": 2.285, "holes": 1.975}, "r2scan_gap_at_one_k_point_ev": 0.031, "largest_force_left_ev_angstrom": 0.42, "structure_from_learned_potential": {"lattice_angstrom": [[9.228, 5.328, 0.0], [-9.228, 5.328, 0.0], [0.0, 0.0, 43.882]], "sites_fractional": [["Si", 0.0057, 0.4982, 0.6256], ["Si", 0.1666, 0.8342, 0.6233], ["Si", 0.0092, 0.0079, 0.6228], ["Si", 0.1729, 0.3348, 0.6229], ["Si", 0.3338, 0.6665, 0.6232], ["Si", 0.3385, 0.1738, 0.6224], ["Si", 0.5029, 0.5094, 0.6254], ["Si", 0.6726, 0.834, 0.625], ["Si", 0.5031, 0.0059, 0.6267], ["Si", 0.6645, 0.3393, 0.6266], ["Si", 0.8394, 0.678, 0.6251], ["Si", 0.8326, 0.1637, 0.6274], ["C", 0.1671, 0.6677, 0.6095], ["C", 0.3356, 0.0023, 0.6106], ["C", 0.1722, 0.1706, 0.6085], ["C", 0.3359, 0.5029, 0.6086], ["C", 0.504, 0.8371, 0.6119], ["C", 0.5025, 0.3408, 0.6096], ["C", 0.6715, 0.6697, 0.6097], ["C", 0.8368, 0.0019, 0.6103], ["C", 0.6693, 0.1716, 0.6118], ["C", 0.8383, 0.5054, 0.6131], ["C", 0.004, 0.8383, 0.6088], ["C", 0.0006, 0.3306, 0.6109], ["Si", 0.1662, 0.6663, 0.567], ["Si", 0.334, 0.0003, 0.5673], ["Si", 0.1675, 0.1673, 0.5663], ["Si", 0.3339, 0.5004, 0.5667], ["Si", 0.5011, 0.8343, 0.568], ["Si", 0.5007, 0.3351, 0.5672], ["Si", 0.6675, 0.667, 0.5672], ["Si", 0.8335, 0.0003, 0.5675], ["Si", 0.6672, 0.1676, 0.5683], ["Si", 0.8341, 0.5009, 0.5684], ["Si", 0.0001, 0.8338, 0.5666], ["Si", 0.9993, 0.3324, 0.5677], ["C", 0.1667, 0.5, 0.5529], ["C", 0.3333, 0.8333, 0.5529], ["C", 0.1667, 1.0, 0.5529], ["C", 0.3333, 0.3333, 0.5529], ["C", 0.5, 0.6667, 0.5529], ["C", 0.5, 0.1667, 0.5529], ["C", 0.6667, 0.5, 0.5529], ["C", 0.8333, 0.8333, 0.5529], ["C", 0.6667, 1.0, 0.5529], ["C", 0.8333, 0.3333, 0.5529], ["C", 0.0, 0.6667, 0.5529], ["C", 0.0, 0.1667, 0.5529], ["Si", 0.1667, 0.5, 0.5097], ["Si", 0.3333, 0.8333, 0.5097], ["Si", 0.1667, 1.0, 0.5097], ["Si", 0.3333, 0.3333, 0.5097], ["Si", 0.5, 0.6667, 0.5097], ["Si", 0.5, 0.1667, 0.5097], ["Si", 0.6667, 0.5, 0.5097], ["Si", 0.8333, 0.8333, 0.5097], ["Si", 0.6667, 1.0, 0.5097], ["Si", 0.8333, 0.3333, 0.5097], ["Si", 0.0, 0.6667, 0.5097], ["Si", 0.0, 0.1667, 0.5097], ["C", 0.1667, 0.6667, 0.4954], ["C", 0.3333, 0.0, 0.4954], ["C", 0.1667, 0.1667, 0.4954], ["C", 0.3333, 0.5, 0.4954], ["C", 0.5, 0.8333, 0.4954], ["C", 0.5, 0.3333, 0.4954], ["C", 0.6667, 0.6667, 0.4954], ["C", 0.8333, 0.0, 0.4954], ["C", 0.6667, 0.1667, 0.4954], ["C", 0.8333, 0.5, 0.4954], ["C", 0.0, 0.8333, 0.4954], ["C", 0.0, 0.3333, 0.4954], ["Si", 0.1667, 0.6667, 0.4523], ["Si", 0.3333, 0.0, 0.4523], ["Si", 0.1667, 0.1667, 0.4523], ["Si", 0.3333, 0.5, 0.4523], ["Si", 0.5, 0.8333, 0.4523], ["Si", 0.5, 0.3333, 0.4523], ["Si", 0.6667, 0.6667, 0.4523], ["Si", 0.8333, 0.0, 0.4523], ["Si", 0.6667, 0.1667, 0.4523], ["Si", 0.8333, 0.5, 0.4523], ["Si", 0.0, 0.8333, 0.4523], ["Si", 0.0, 0.3333, 0.4523], ["C", 1.0, 0.5, 0.4381], ["C", 0.1667, 0.8333, 0.4381], ["C", 0.0, 0.0, 0.4381], ["C", 0.1667, 0.3333, 0.4381], ["C", 0.3333, 0.6667, 0.4381], ["C", 0.3333, 0.1667, 0.4381], ["C", 0.5, 0.5, 0.4381], ["C", 0.6667, 0.8333, 0.4381], ["C", 0.5, 1.0, 0.4381], ["C", 0.6667, 0.3333, 0.4381], ["C", 0.8333, 0.6667, 0.4381], ["C", 0.8333, 0.1667, 0.4381], ["Si", 1.0, 0.5, 0.395], ["Si", 0.1667, 0.8333, 0.395], ["Si", 0.0, 0.0, 0.395], ["Si", 0.1667, 0.3333, 0.395], ["Si", 0.3333, 0.6667, 0.395], ["Si", 0.3333, 0.1667, 0.395], ["Si", 0.5, 0.5, 0.395], ["Si", 0.6667, 0.8333, 0.395], ["Si", 0.5, 1.0, 0.395], ["Si", 0.6667, 0.3333, 0.395], ["Si", 0.8333, 0.6667, 0.395], ["Si", 0.8333, 0.1667, 0.395], ["C", 0.1667, 0.6667, 0.3806], ["C", 0.3333, 0.0, 0.3806], ["C", 0.1667, 0.1667, 0.3806], ["C", 0.3333, 0.5, 0.3806], ["C", 0.5, 0.8333, 0.3806], ["C", 0.5, 0.3333, 0.3806], ["C", 0.6667, 0.6667, 0.3806], ["C", 0.8333, 0.0, 0.3806], ["C", 0.6667, 0.1667, 0.3806], ["C", 0.8333, 0.5, 0.3806], ["C", 0.0, 0.8333, 0.3806], ["C", 0.0, 0.3333, 0.3806], ["H", 0.1667, 0.6667, 0.3562], ["H", 0.3333, 0.0, 0.3562], ["H", 0.1667, 0.1667, 0.3562], ["H", 0.3333, 0.5, 0.3562], ["H", 0.5, 0.8333, 0.3562], ["H", 0.5, 0.3333, 0.3562], ["H", 0.6667, 0.6667, 0.3562], ["H", 0.8333, 0.0, 0.3562], ["H", 0.6667, 0.1667, 0.3562], ["H", 0.8333, 0.5, 0.3562], ["H", 0.0, 0.8333, 0.3562], ["H", 0.0, 0.3333, 0.3562], ["Si", 0.0021, 0.5038, 0.0016], ["Si", 0.1589, 0.8298, 0.9981], ["Si", 0.9946, 0.002, 0.0015], ["Si", 0.1681, 0.3351, 0.9996], ["Si", 0.3391, 0.6742, 0.9997], ["Si", 0.3284, 0.1688, 0.999], ["Si", 0.4976, 0.5066, 0.9972], ["Si", 0.6678, 0.8475, 0.9999], ["Si", 0.4961, 0.0071, 0.0008], ["Si", 0.6695, 0.3426, 0.9977], ["Si", 0.8356, 0.6755, 0.0005], ["Si", 0.8368, 0.1746, 0.0022], ["C", 0.1701, 0.6708, 0.014], ["C", 0.3276, 0.0017, 0.0134], ["C", 0.1646, 0.1682, 0.0146], ["C", 0.333, 0.5049, 0.0139], ["C", 0.5, 0.8415, 0.0151], ["C", 0.4988, 0.338, 0.0123], ["C", 0.6658, 0.6746, 0.0126], ["C", 0.8324, 0.0063, 0.0161], ["C", 0.666, 0.1731, 0.0137], ["C", 0.8342, 0.5064, 0.0144], ["C", 0.0007, 0.8388, 0.0155], ["C", 0.0035, 0.3389, 0.0155], ["Si", 0.1677, 0.6676, 0.0571], ["Si", 0.3316, 0.9999, 0.0569], ["Si", 0.1666, 0.1668, 0.0574], ["Si", 0.3332, 0.5009, 0.0569], ["Si", 0.5, 0.8346, 0.0576], ["Si", 0.4999, 0.3345, 0.0562], ["Si", 0.6662, 0.6679, 0.0565], ["Si", 0.8329, 0.0005, 0.0582], ["Si", 0.6663, 0.168, 0.0571], ["Si", 0.8329, 0.5009, 0.0572], ["Si", 0.0006, 0.8343, 0.0576], ["Si", 0.0012, 0.3345, 0.0578], ["C", 0.1667, 0.5, 0.0716], ["C", 0.3333, 0.8333, 0.0716], ["C", 0.1667, 1.0, 0.0716], ["C", 0.3333, 0.3333, 0.0716], ["C", 0.5, 0.6667, 0.0716], ["C", 0.5, 0.1667, 0.0716], ["C", 0.6667, 0.5, 0.0716], ["C", 0.8333, 0.8333, 0.0716], ["C", 0.6667, 1.0, 0.0716], ["C", 0.8333, 0.3333, 0.0716], ["C", 0.0, 0.6667, 0.0716], ["C", 0.0, 0.1667, 0.0716], ["Si", 0.1667, 0.5, 0.1148], ["Si", 0.3333, 0.8333, 0.1148], ["Si", 0.1667, 1.0, 0.1148], ["Si", 0.3333, 0.3333, 0.1148], ["Si", 0.5, 0.6667, 0.1148], ["Si", 0.5, 0.1667, 0.1148], ["Si", 0.6667, 0.5, 0.1148], ["Si", 0.8333, 0.8333, 0.1148], ["Si", 0.6667, 1.0, 0.1148], ["Si", 0.8333, 0.3333, 0.1148], ["Si", 0.0, 0.6667, 0.1148], ["Si", 0.0, 0.1667, 0.1148], ["C", 0.1667, 0.6667, 0.1291], ["C", 0.3333, 0.0, 0.1291], ["C", 0.1667, 0.1667, 0.1291], ["C", 0.3333, 0.5, 0.1291], ["C", 0.5, 0.8333, 0.1291], ["C", 0.5, 0.3333, 0.1291], ["C", 0.6667, 0.6667, 0.1291], ["C", 0.8333, 0.0, 0.1291], ["C", 0.6667, 0.1667, 0.1291], ["C", 0.8333, 0.5, 0.1291], ["C", 0.0, 0.8333, 0.1291], ["C", 0.0, 0.3333, 0.1291], ["Si", 0.1667, 0.6667, 0.1721], ["Si", 0.3333, 0.0, 0.1721], ["Si", 0.1667, 0.1667, 0.1721], ["Si", 0.3333, 0.5, 0.1721], ["Si", 0.5, 0.8333, 0.1721], ["Si", 0.5, 0.3333, 0.1721], ["Si", 0.6667, 0.6667, 0.1721], ["Si", 0.8333, 0.0, 0.1721], ["Si", 0.6667, 0.1667, 0.1721], ["Si", 0.8333, 0.5, 0.1721], ["Si", 0.0, 0.8333, 0.1721], ["Si", 0.0, 0.3333, 0.1721], ["C", 1.0, 0.5, 0.1864], ["C", 0.1667, 0.8333, 0.1864], ["C", 0.0, 0.0, 0.1864], ["C", 0.1667, 0.3333, 0.1864], ["C", 0.3333, 0.6667, 0.1864], ["C", 0.3333, 0.1667, 0.1864], ["C", 0.5, 0.5, 0.1864], ["C", 0.6667, 0.8333, 0.1864], ["C", 0.5, 1.0, 0.1864], ["C", 0.6667, 0.3333, 0.1864], ["C", 0.8333, 0.6667, 0.1864], ["C", 0.8333, 0.1667, 0.1864], ["Si", 1.0, 0.5, 0.2295], ["Si", 0.1667, 0.8333, 0.2295], ["Si", 0.0, 0.0, 0.2295], ["Si", 0.1667, 0.3333, 0.2295], ["Si", 0.3333, 0.6667, 0.2295], ["Si", 0.3333, 0.1667, 0.2295], ["Si", 0.5, 0.5, 0.2295], ["Si", 0.6667, 0.8333, 0.2295], ["Si", 0.5, 1.0, 0.2295], ["Si", 0.6667, 0.3333, 0.2295], ["Si", 0.8333, 0.6667, 0.2295], ["Si", 0.8333, 0.1667, 0.2295], ["C", 0.1667, 0.6667, 0.2439], ["C", 0.3333, 0.0, 0.2439], ["C", 0.1667, 0.1667, 0.2439], ["C", 0.3333, 0.5, 0.2439], ["C", 0.5, 0.8333, 0.2439], ["C", 0.5, 0.3333, 0.2439], ["C", 0.6667, 0.6667, 0.2439], ["C", 0.8333, 0.0, 0.2439], ["C", 0.6667, 0.1667, 0.2439], ["C", 0.8333, 0.5, 0.2439], ["C", 0.0, 0.8333, 0.2439], ["C", 0.0, 0.3333, 0.2439], ["H", 0.1667, 0.6667, 0.2683], ["H", 0.3333, 0.0, 0.2683], ["H", 0.1667, 0.1667, 0.2683], ["H", 0.3333, 0.5, 0.2683], ["H", 0.5, 0.8333, 0.2683], ["H", 0.5, 0.3333, 0.2683], ["H", 0.6667, 0.6667, 0.2683], ["H", 0.8333, 0.0, 0.2683], ["H", 0.6667, 0.1667, 0.2683], ["H", 0.8333, 0.5, 0.2683], ["H", 0.0, 0.8333, 0.2683], ["H", 0.0, 0.3333, 0.2683], ["O", 0.3054, 0.5087, 0.806], ["O", 0.6667, 0.1066, 0.8883], ["Be", 0.1887, 0.4776, 0.6732], ["Be", 0.7915, 0.041, 0.6917], ["O", 0.9923, 0.269, 0.8749], ["Be", 0.933, 0.9367, 0.7329], ["O", 0.6661, 0.89, 0.9632], ["Be", 0.3583, 0.0507, 0.829], ["O", 0.4073, 0.8207, 0.8793], ["Ge", 0.081, 0.2278, 0.7504], ["Be", 0.9705, 0.634, 0.8485], ["O", 0.6388, 0.3431, 0.6624], ["Be", 0.9896, 0.6922, 0.741], ["Ge", 0.54, 0.8655, 0.7336], ["O", 0.9244, 0.5499, 0.762], ["O", 0.1441, 0.8237, 0.7508], ["O", 0.0237, 0.0167, 0.6601], ["Be", 0.3297, 0.4015, 0.7842], ["O", 0.615, 0.9811, 0.8363], ["O", 0.8958, 0.5789, 0.9191], ["O", 0.8744, 0.0122, 0.8177], ["O", 0.4467, 0.9343, 0.7553], ["O", 0.3766, 0.5679, 0.9088], ["O", 0.7162, 0.4402, 0.8121], ["Be", 0.9281, 0.3399, 0.9481], ["Be", 0.8464, 0.1882, 0.8968], ["Be", 0.8483, 0.0442, 0.9481], ["Be", 0.1737, 0.0862, 0.7809], ["Be", 0.3482, 0.4149, 0.8961], ["Be", 0.6069, 0.0683, 0.8102], ["O", 0.3229, 0.0971, 0.7586], ["Be", 0.8723, 0.569, 0.7936], ["Be", 0.4417, 0.4551, 0.7243], ["Be", 0.3297, 0.7011, 0.6935], ["O", 0.6424, 0.8181, 0.7575], ["Be", 0.3641, 0.2893, 0.8523], ["O", 0.7017, 0.6273, 0.8908], ["Be", 0.9329, 0.8481, 0.9465], ["Be", 0.0573, 0.8987, 0.8827], ["Be", 0.8814, 0.9624, 0.8926], ["O", 0.4918, 0.01, 0.6634], ["O", 0.4509, 0.1348, 0.9121], ["O", 0.1098, 0.2319, 0.7106], ["O", 0.4859, 0.7367, 0.7041], ["O", 0.3115, 0.6401, 0.6595], ["Be", 0.874, 0.4555, 0.8938], ["Be", 0.2316, 0.5188, 0.7426], ["O", 0.9608, 0.9881, 0.9646], ["O", 0.1886, 0.3373, 0.6601], ["O", 0.1741, 0.3212, 0.9631], ["Be", 0.6118, 0.4655, 0.8877], ["Be", 0.4303, 0.0539, 0.7719], ["O", 0.3505, 0.4658, 0.7492], ["Be", 0.9875, 0.6459, 0.9489], ["Be", 0.9407, 0.4209, 0.7532], ["Be", 0.017, 0.0221, 0.8319], ["O", 0.1929, 0.5393, 0.7064], ["O", 0.0271, 0.0303, 0.8682], ["O", 0.2077, 0.0129, 0.7032], ["O", 0.4914, 0.1228, 0.8039], ["Be", 0.1182, 0.842, 0.8165], ["Ge", 0.7012, 0.6937, 0.7465], ["Be", 0.3343, 0.0857, 0.8873], ["Be", 0.8632, 0.8778, 0.6744], ["O", 0.4829, 0.5159, 0.9609], ["Be", 0.5733, 0.6691, 0.6842], ["O", 0.3814, 0.7011, 0.9622], ["O", 0.2219, 0.2934, 0.8477], ["O", 0.1899, 0.2431, 0.782], ["Ge", 0.2045, 0.1712, 0.6878], ["Be", 0.3406, 0.651, 0.8833], ["Be", 0.7567, 0.412, 0.9304], ["Be", 0.5661, 0.3088, 0.7934], ["O", 0.2279, 0.26, 0.9075], ["O", 0.9608, 0.7451, 0.8678], ["O", 0.0738, 0.3938, 0.7552], ["O", 0.4782, 0.9964, 0.9627], ["O", 0.1225, 0.9923, 0.8108], ["O", 0.9959, 0.4967, 0.9643], ["Be", 0.2562, 0.909, 0.688], ["O", 0.6088, 0.6624, 0.8363], ["Be", 0.1065, 0.2112, 0.8755], ["Be", 0.057, 0.5497, 0.6954], ["O", 0.575, 0.3161, 0.7574], ["Be", 0.2531, 0.445, 0.8384], ["Be", 0.2302, 0.2435, 0.9415], ["O", 0.8604, 0.1866, 0.9654], ["Be", 0.0543, 0.429, 0.8666], ["O", 0.8648, 0.7217, 0.6624], ["O", 0.7332, 0.8832, 0.8718], ["O", 0.8594, 0.695, 0.9639], ["Be", 0.5091, 0.866, 0.9551], ["Be", 0.1834, 0.9778, 0.7396], ["Be", 0.2737, 0.8028, 0.7434], ["O", 0.5996, 0.5846, 0.716], ["O", 0.8829, 0.7721, 0.7365], ["O", 0.3795, 0.1534, 0.8548], ["O", 0.2686, 0.8819, 0.8323], ["O", 0.8176, 0.1402, 0.6639], ["O", 0.9573, 0.4976, 0.8639], ["O", 0.6784, 0.3482, 0.9612], ["O", 0.5431, 0.1935, 0.7096], ["O", 0.2221, 0.537, 0.8611], ["Be", 0.4141, 0.0949, 0.9444], ["Be", 0.6668, 0.2944, 0.734], ["O", 0.7091, 0.0989, 0.7837], ["Be", 0.5762, 0.9545, 0.8718], ["O", 0.8687, 0.3353, 0.9174], ["O", 0.2899, 0.6721, 0.7585], ["O", 0.9949, 0.6807, 0.8146], ["O", 0.1492, 0.8207, 0.6607], ["Be", 0.5749, 0.0856, 0.6926], ["O", 0.3942, 0.3046, 0.709], ["Be", 0.4098, 0.5849, 0.9425], ["Ge", 0.356, 0.697, 0.7987], ["O", 0.1273, 0.7959, 0.962], ["O", 0.6652, 0.0331, 0.7144], ["O", 0.3186, 0.1583, 0.9611], ["O", 0.507, 0.5383, 0.6614], ["O", 0.0733, 0.0299, 0.7504], ["O", 0.2158, 0.9269, 0.8882], ["Ge", 0.6191, 0.5382, 0.814], ["O", 0.6937, 0.826, 0.6621], ["Be", 0.4372, 0.2217, 0.7362], ["O", 0.3427, 0.1886, 0.66], ["O", 0.0314, 0.4876, 0.6622], ["O", 0.9349, 0.8581, 0.9125], ["Be", 0.6779, 0.7197, 0.8679], ["O", 0.3094, 0.8256, 0.7069], ["O", 0.9943, 0.6398, 0.7058], ["O", 0.7206, 0.6348, 0.7817], ["Be", 0.9965, 0.724, 0.6783], ["Be", 0.773, 0.1479, 0.7504], ["Be", 0.828, 0.0579, 0.7891], ["Be", 0.288, 0.8596, 0.8677], ["Be", 0.8665, 0.6942, 0.8982], ["O", 0.8075, 0.2955, 0.7375], ["O", 0.4621, 0.4109, 0.8747], ["O", 0.8943, 0.1045, 0.756], ["O", 0.6819, 0.3722, 0.897], ["Be", 0.6015, 0.1998, 0.8967], ["O", 0.8686, 0.0694, 0.9149], ["Be", 0.7449, 0.956, 0.8404], ["O", 0.8573, 0.9511, 0.7045], ["O", 0.4573, 0.3778, 0.8035], ["Be", 0.5018, 0.2779, 0.6833]]}, "structure_after_r2scan": {"lattice_angstrom": [[9.228, 5.328, 0.0], [-9.228, 5.328, 0.0], [0.0, 0.0, 43.882]], "sites_fractional": [["Si", 0.0004, 0.4959, 0.6253], ["Si", 0.166, 0.8304, 0.6232], ["Si", 0.0069, 0.0037, 0.6224], ["Si", 0.1658, 0.3328, 0.6229], ["Si", 0.3299, 0.662, 0.6237], ["Si", 0.333, 0.1716, 0.623], ["Si", 0.4989, 0.5048, 0.6254], ["Si", 0.6721, 0.8326, 0.6255], ["Si", 0.4945, 0.9997, 0.6265], ["Si", 0.6612, 0.3375, 0.6265], ["Si", 0.8378, 0.6722, 0.6247], ["Si", 0.8233, 0.1582, 0.6276], ["C", 0.1645, 0.664, 0.6092], ["C", 0.3314, 0.0003, 0.6105], ["C", 0.1672, 0.1682, 0.6085], ["C", 0.3323, 0.4996, 0.6086], ["C", 0.5014, 0.8334, 0.6125], ["C", 0.4982, 0.3369, 0.6098], ["C", 0.6693, 0.6673, 0.6103], ["C", 0.8351, 0.0, 0.6108], ["C", 0.6622, 0.167, 0.6121], ["C", 0.8341, 0.5013, 0.6122], ["C", 0.0022, 0.8346, 0.6089], ["C", 0.9923, 0.3267, 0.6108], ["Si", 0.1661, 0.6658, 0.5669], ["Si", 0.3334, 0.0003, 0.5673], ["Si", 0.167, 0.1673, 0.5664], ["Si", 0.3336, 0.5, 0.5668], ["Si", 0.5008, 0.8336, 0.5682], ["Si", 0.5, 0.3345, 0.5673], ["Si", 0.6674, 0.6668, 0.5675], ["Si", 0.8337, 0.0004, 0.5675], ["Si", 0.6661, 0.1671, 0.5684], ["Si", 0.8337, 0.5003, 0.5681], ["Si", 0.0004, 0.8335, 0.5666], ["Si", 0.9979, 0.3317, 0.5678], ["C", 0.1667, 0.5, 0.5529], ["C", 0.3333, 0.8333, 0.5529], ["C", 0.1667, 1.0, 0.5529], ["C", 0.3333, 0.3333, 0.5529], ["C", 0.5, 0.6667, 0.5529], ["C", 0.5, 0.1667, 0.5529], ["C", 0.6667, 0.5, 0.5529], ["C", 0.8333, 0.8333, 0.5529], ["C", 0.6667, 1.0, 0.5529], ["C", 0.8333, 0.3333, 0.5529], ["C", 0.0, 0.6667, 0.5529], ["C", 0.0, 0.1667, 0.5529], ["Si", 0.1667, 0.5, 0.5097], ["Si", 0.3333, 0.8333, 0.5097], ["Si", 0.1667, 1.0, 0.5097], ["Si", 0.3333, 0.3333, 0.5097], ["Si", 0.5, 0.6667, 0.5097], ["Si", 0.5, 0.1667, 0.5097], ["Si", 0.6667, 0.5, 0.5097], ["Si", 0.8333, 0.8333, 0.5097], ["Si", 0.6667, 1.0, 0.5097], ["Si", 0.8333, 0.3333, 0.5097], ["Si", 0.0, 0.6667, 0.5097], ["Si", 0.0, 0.1667, 0.5097], ["C", 0.1667, 0.6667, 0.4954], ["C", 0.3333, 0.0, 0.4954], ["C", 0.1667, 0.1667, 0.4954], ["C", 0.3333, 0.5, 0.4954], ["C", 0.5, 0.8333, 0.4954], ["C", 0.5, 0.3333, 0.4954], ["C", 0.6667, 0.6667, 0.4954], ["C", 0.8333, 0.0, 0.4954], ["C", 0.6667, 0.1667, 0.4954], ["C", 0.8333, 0.5, 0.4954], ["C", 0.0, 0.8333, 0.4954], ["C", 0.0, 0.3333, 0.4954], ["Si", 0.1667, 0.6667, 0.4523], ["Si", 0.3333, 0.0, 0.4523], ["Si", 0.1667, 0.1667, 0.4523], ["Si", 0.3333, 0.5, 0.4523], ["Si", 0.5, 0.8333, 0.4523], ["Si", 0.5, 0.3333, 0.4523], ["Si", 0.6667, 0.6667, 0.4523], ["Si", 0.8333, 0.0, 0.4523], ["Si", 0.6667, 0.1667, 0.4523], ["Si", 0.8333, 0.5, 0.4523], ["Si", 0.0, 0.8333, 0.4523], ["Si", 0.0, 0.3333, 0.4523], ["C", 1.0, 0.5, 0.4381], ["C", 0.1667, 0.8333, 0.4381], ["C", 0.0, 0.0, 0.4381], ["C", 0.1667, 0.3333, 0.4381], ["C", 0.3333, 0.6667, 0.4381], ["C", 0.3333, 0.1667, 0.4381], ["C", 0.5, 0.5, 0.4381], ["C", 0.6667, 0.8333, 0.4381], ["C", 0.5, 1.0, 0.4381], ["C", 0.6667, 0.3333, 0.4381], ["C", 0.8333, 0.6667, 0.4381], ["C", 0.8333, 0.1667, 0.4381], ["Si", 1.0, 0.5, 0.395], ["Si", 0.1667, 0.8333, 0.395], ["Si", 0.0, 0.0, 0.395], ["Si", 0.1667, 0.3333, 0.395], ["Si", 0.3333, 0.6667, 0.395], ["Si", 0.3333, 0.1667, 0.395], ["Si", 0.5, 0.5, 0.395], ["Si", 0.6667, 0.8333, 0.395], ["Si", 0.5, 1.0, 0.395], ["Si", 0.6667, 0.3333, 0.395], ["Si", 0.8333, 0.6667, 0.395], ["Si", 0.8333, 0.1667, 0.395], ["C", 0.1667, 0.6667, 0.3806], ["C", 0.3333, 0.0, 0.3806], ["C", 0.1667, 0.1667, 0.3806], ["C", 0.3333, 0.5, 0.3806], ["C", 0.5, 0.8333, 0.3806], ["C", 0.5, 0.3333, 0.3806], ["C", 0.6667, 0.6667, 0.3806], ["C", 0.8333, 0.0, 0.3806], ["C", 0.6667, 0.1667, 0.3806], ["C", 0.8333, 0.5, 0.3806], ["C", 0.0, 0.8333, 0.3806], ["C", 0.0, 0.3333, 0.3806], ["H", 0.1667, 0.6667, 0.3562], ["H", 0.3333, 0.0, 0.3562], ["H", 0.1667, 0.1667, 0.3562], ["H", 0.3333, 0.5, 0.3562], ["H", 0.5, 0.8333, 0.3562], ["H", 0.5, 0.3333, 0.3562], ["H", 0.6667, 0.6667, 0.3562], ["H", 0.8333, 0.0, 0.3562], ["H", 0.6667, 0.1667, 0.3562], ["H", 0.8333, 0.5, 0.3562], ["H", 0.0, 0.8333, 0.3562], ["H", 0.0, 0.3333, 0.3562], ["Si", 0.002, 0.4965, 0.002], ["Si", 0.1586, 0.8269, 0.9984], ["Si", 0.9961, 0.996, 0.0018], ["Si", 0.1693, 0.3296, 0.9993], ["Si", 0.3399, 0.6681, 0.9993], ["Si", 0.3307, 0.1645, 0.9993], ["Si", 0.4993, 0.501, 0.9978], ["Si", 0.6698, 0.8413, 0.9999], ["Si", 0.497, 0.0009, 0.0011], ["Si", 0.6703, 0.3377, 0.9981], ["Si", 0.8355, 0.6675, 0.0007], ["Si", 0.8376, 0.1678, 0.0017], ["C", 0.1704, 0.6668, 0.0132], ["C", 0.3285, 0.9971, 0.0135], ["C", 0.1658, 0.1634, 0.0144], ["C", 0.3333, 0.4997, 0.0138], ["C", 0.5008, 0.8356, 0.0148], ["C", 0.5, 0.3334, 0.0126], ["C", 0.6669, 0.6692, 0.0127], ["C", 0.8335, 0.001, 0.016], ["C", 0.6671, 0.168, 0.0133], ["C", 0.8347, 0.5, 0.0148], ["C", 0.9999, 0.8327, 0.0158], ["C", 0.0039, 0.3327, 0.0153], ["Si", 0.168, 0.6672, 0.0568], ["Si", 0.3317, 0.9992, 0.0569], ["Si", 0.1668, 0.1662, 0.0573], ["Si", 0.3332, 0.5001, 0.0568], ["Si", 0.5002, 0.8336, 0.0575], ["Si", 0.5002, 0.3337, 0.0563], ["Si", 0.6667, 0.6674, 0.0565], ["Si", 0.8332, 0.9999, 0.058], ["Si", 0.6668, 0.1673, 0.0569], ["Si", 0.8331, 0.4999, 0.0573], ["Si", 0.0005, 0.8335, 0.0578], ["Si", 0.0014, 0.3334, 0.0577], ["C", 0.1667, 0.5, 0.0716], ["C", 0.3333, 0.8333, 0.0716], ["C", 0.1667, 1.0, 0.0716], ["C", 0.3333, 0.3333, 0.0716], ["C", 0.5, 0.6667, 0.0716], ["C", 0.5, 0.1667, 0.0716], ["C", 0.6667, 0.5, 0.0716], ["C", 0.8333, 0.8333, 0.0716], ["C", 0.6667, 1.0, 0.0716], ["C", 0.8333, 0.3333, 0.0716], ["C", 0.0, 0.6667, 0.0716], ["C", 0.0, 0.1667, 0.0716], ["Si", 0.1667, 0.5, 0.1148], ["Si", 0.3333, 0.8333, 0.1148], ["Si", 0.1667, 1.0, 0.1148], ["Si", 0.3333, 0.3333, 0.1148], ["Si", 0.5, 0.6667, 0.1148], ["Si", 0.5, 0.1667, 0.1148], ["Si", 0.6667, 0.5, 0.1148], ["Si", 0.8333, 0.8333, 0.1148], ["Si", 0.6667, 1.0, 0.1148], ["Si", 0.8333, 0.3333, 0.1148], ["Si", 0.0, 0.6667, 0.1148], ["Si", 0.0, 0.1667, 0.1148], ["C", 0.1667, 0.6667, 0.1291], ["C", 0.3333, 0.0, 0.1291], ["C", 0.1667, 0.1667, 0.1291], ["C", 0.3333, 0.5, 0.1291], ["C", 0.5, 0.8333, 0.1291], ["C", 0.5, 0.3333, 0.1291], ["C", 0.6667, 0.6667, 0.1291], ["C", 0.8333, 0.0, 0.1291], ["C", 0.6667, 0.1667, 0.1291], ["C", 0.8333, 0.5, 0.1291], ["C", 0.0, 0.8333, 0.1291], ["C", 0.0, 0.3333, 0.1291], ["Si", 0.1667, 0.6667, 0.1721], ["Si", 0.3333, 0.0, 0.1721], ["Si", 0.1667, 0.1667, 0.1721], ["Si", 0.3333, 0.5, 0.1721], ["Si", 0.5, 0.8333, 0.1721], ["Si", 0.5, 0.3333, 0.1721], ["Si", 0.6667, 0.6667, 0.1721], ["Si", 0.8333, 0.0, 0.1721], ["Si", 0.6667, 0.1667, 0.1721], ["Si", 0.8333, 0.5, 0.1721], ["Si", 0.0, 0.8333, 0.1721], ["Si", 0.0, 0.3333, 0.1721], ["C", 1.0, 0.5, 0.1864], ["C", 0.1667, 0.8333, 0.1864], ["C", 0.0, 0.0, 0.1864], ["C", 0.1667, 0.3333, 0.1864], ["C", 0.3333, 0.6667, 0.1864], ["C", 0.3333, 0.1667, 0.1864], ["C", 0.5, 0.5, 0.1864], ["C", 0.6667, 0.8333, 0.1864], ["C", 0.5, 1.0, 0.1864], ["C", 0.6667, 0.3333, 0.1864], ["C", 0.8333, 0.6667, 0.1864], ["C", 0.8333, 0.1667, 0.1864], ["Si", 1.0, 0.5, 0.2295], ["Si", 0.1667, 0.8333, 0.2295], ["Si", 0.0, 0.0, 0.2295], ["Si", 0.1667, 0.3333, 0.2295], ["Si", 0.3333, 0.6667, 0.2295], ["Si", 0.3333, 0.1667, 0.2295], ["Si", 0.5, 0.5, 0.2295], ["Si", 0.6667, 0.8333, 0.2295], ["Si", 0.5, 1.0, 0.2295], ["Si", 0.6667, 0.3333, 0.2295], ["Si", 0.8333, 0.6667, 0.2295], ["Si", 0.8333, 0.1667, 0.2295], ["C", 0.1667, 0.6667, 0.2439], ["C", 0.3333, 0.0, 0.2439], ["C", 0.1667, 0.1667, 0.2439], ["C", 0.3333, 0.5, 0.2439], ["C", 0.5, 0.8333, 0.2439], ["C", 0.5, 0.3333, 0.2439], ["C", 0.6667, 0.6667, 0.2439], ["C", 0.8333, 0.0, 0.2439], ["C", 0.6667, 0.1667, 0.2439], ["C", 0.8333, 0.5, 0.2439], ["C", 0.0, 0.8333, 0.2439], ["C", 0.0, 0.3333, 0.2439], ["H", 0.1667, 0.6667, 0.2683], ["H", 0.3333, 0.0, 0.2683], ["H", 0.1667, 0.1667, 0.2683], ["H", 0.3333, 0.5, 0.2683], ["H", 0.5, 0.8333, 0.2683], ["H", 0.5, 0.3333, 0.2683], ["H", 0.6667, 0.6667, 0.2683], ["H", 0.8333, 0.0, 0.2683], ["H", 0.6667, 0.1667, 0.2683], ["H", 0.8333, 0.5, 0.2683], ["H", 0.0, 0.8333, 0.2683], ["H", 0.0, 0.3333, 0.2683], ["O", 0.3309, 0.4941, 0.806], ["O", 0.6781, 0.0837, 0.8881], ["Be", 0.1727, 0.4711, 0.6724], ["Be", 0.7693, 0.9802, 0.6884], ["O", 0.0075, 0.2416, 0.8725], ["Be", 0.9303, 0.9188, 0.7385], ["O", 0.6692, 0.8822, 0.9629], ["Be", 0.3802, 0.0247, 0.8309], ["O", 0.4209, 0.7953, 0.8808], ["Ge", 0.0965, 0.197, 0.7492], ["Be", 0.9839, 0.6103, 0.8498], ["O", 0.6429, 0.3484, 0.6622], ["Be", 0.9956, 0.6767, 0.7436], ["Ge", 0.5315, 0.8445, 0.732], ["O", 0.9447, 0.5247, 0.7619], ["O", 0.1501, 0.805, 0.7531], ["O", 0.0223, 0.002, 0.6604], ["Be", 0.3258, 0.3943, 0.779], ["O", 0.6245, 0.9363, 0.8374], ["O", 0.9036, 0.5584, 0.92], ["O", 0.8887, 0.9751, 0.8193], ["O", 0.4545, 0.9137, 0.7587], ["O", 0.385, 0.5437, 0.9088], ["O", 0.7505, 0.4287, 0.8094], ["Be", 0.9432, 0.3278, 0.9478], ["Be", 0.8665, 0.1675, 0.8964], ["Be", 0.8535, 0.0259, 0.9486], ["Be", 0.1958, 0.0664, 0.7817], ["Be", 0.3623, 0.3919, 0.8962], ["Be", 0.6237, 0.0337, 0.8125], ["O", 0.3332, 0.0745, 0.7613], ["Be", 0.9085, 0.5357, 0.7951], ["Be", 0.461, 0.4438, 0.7244], ["Be", 0.3252, 0.6803, 0.6943], ["O", 0.6339, 0.7993, 0.7576], ["Be", 0.3932, 0.2718, 0.8482], ["O", 0.7138, 0.6005, 0.8933], ["Be", 0.9715, 0.8379, 0.9487], ["Be", 0.0712, 0.8742, 0.8838], ["Be", 0.8996, 0.9386, 0.8942], ["O", 0.4725, 0.9939, 0.664], ["O", 0.4598, 0.1146, 0.9131], ["O", 0.1337, 0.2137, 0.7096], ["O", 0.4747, 0.7018, 0.7049], ["O", 0.3014, 0.634, 0.6598], ["Be", 0.8864, 0.4294, 0.8963], ["Be", 0.2299, 0.4962, 0.7408], ["O", 0.9667, 0.9733, 0.9648], ["O", 0.166, 0.3358, 0.6593], ["O", 0.1758, 0.3144, 0.9626], ["Be", 0.6235, 0.4406, 0.8875], ["Be", 0.4678, 0.0589, 0.7723], ["O", 0.3538, 0.454, 0.7458], ["Be", 0.9854, 0.6268, 0.9505], ["Be", 0.9563, 0.3919, 0.7531], ["Be", 0.0327, 0.9907, 0.833], ["O", 0.1773, 0.5247, 0.7069], ["O", 0.048, 0.008, 0.8692], ["O", 0.2291, 0.9936, 0.7037], ["O", 0.5136, 0.0912, 0.8082], ["Be", 0.1374, 0.8184, 0.816], ["Ge", 0.6929, 0.6755, 0.748], ["Be", 0.3451, 0.0603, 0.8879], ["Be", 0.8622, 0.8496, 0.6753], ["O", 0.4874, 0.5051, 0.9614], ["Be", 0.5639, 0.6423, 0.6868], ["O", 0.3843, 0.6908, 0.9616], ["O", 0.2411, 0.2715, 0.8469], ["O", 0.2142, 0.2284, 0.7808], ["Ge", 0.1808, 0.1131, 0.6861], ["Be", 0.3518, 0.6253, 0.8835], ["Be", 0.7475, 0.4242, 0.9316], ["Be", 0.5915, 0.2704, 0.7993], ["O", 0.2358, 0.242, 0.9076], ["O", 0.9703, 0.7223, 0.8681], ["O", 0.0859, 0.3615, 0.7557], ["O", 0.4775, 0.9852, 0.963], ["O", 0.1377, 0.9661, 0.8111], ["O", 0.9985, 0.4861, 0.9645], ["Be", 0.3033, 0.9107, 0.6854], ["O", 0.6601, 0.6475, 0.835], ["Be", 0.1285, 0.1889, 0.8749], ["Be", 0.0446, 0.5423, 0.6964], ["O", 0.5853, 0.2406, 0.7624], ["Be", 0.2698, 0.4207, 0.8381], ["Be", 0.2333, 0.2325, 0.9422], ["O", 0.865, 0.1736, 0.9649], ["Be", 0.0657, 0.4058, 0.8667], ["O", 0.8698, 0.7109, 0.6621], ["O", 0.7529, 0.8538, 0.8736], ["O", 0.8597, 0.6751, 0.964], ["Be", 0.5118, 0.8566, 0.9555], ["Be", 0.198, 0.9581, 0.7399], ["Be", 0.2802, 0.7879, 0.7459], ["O", 0.6158, 0.5794, 0.7143], ["O", 0.8794, 0.7564, 0.7492], ["O", 0.3886, 0.1241, 0.856], ["O", 0.2852, 0.8536, 0.8336], ["O", 0.7822, 0.1161, 0.6643], ["O", 0.9677, 0.4736, 0.8653], ["O", 0.6802, 0.3451, 0.9613], ["O", 0.5898, 0.1846, 0.7067], ["O", 0.2346, 0.514, 0.8601], ["Be", 0.4158, 0.0828, 0.9454], ["Be", 0.6807, 0.2482, 0.7353], ["O", 0.7392, 0.0834, 0.7881], ["Be", 0.5882, 0.9269, 0.8729], ["O", 0.9065, 0.3156, 0.915], ["O", 0.2821, 0.6463, 0.7603], ["O", 0.0217, 0.6541, 0.8156], ["O", 0.1602, 0.8175, 0.6608], ["Be", 0.6177, 0.0818, 0.6866], ["O", 0.4443, 0.2997, 0.7153], ["Be", 0.414, 0.5712, 0.9427], ["Ge", 0.3507, 0.6719, 0.7988], ["O", 0.1196, 0.7998, 0.9616], ["O", 0.6611, 0.9929, 0.7109], ["O", 0.322, 0.1508, 0.9612], ["O", 0.5009, 0.5304, 0.6613], ["O", 0.0905, 0.0122, 0.7496], ["O", 0.2291, 0.8979, 0.8889], ["Ge", 0.6345, 0.5062, 0.813], ["O", 0.7042, 0.8329, 0.663], ["Be", 0.4472, 0.2084, 0.7423], ["O", 0.3273, 0.1838, 0.6602], ["O", 0.0188, 0.4892, 0.6624], ["O", 0.9567, 0.8388, 0.9138], ["Be", 0.7028, 0.693, 0.8684], ["O", 0.3271, 0.8147, 0.7094], ["O", 0.9934, 0.642, 0.7072], ["O", 0.6178, 0.5398, 0.7748], ["Be", 0.0089, 0.7233, 0.6783], ["Be", 0.7989, 0.1261, 0.7555], ["Be", 0.8475, 0.0284, 0.7917], ["Be", 0.3026, 0.8314, 0.8691], ["Be", 0.8805, 0.6744, 0.8994], ["O", 0.8265, 0.2612, 0.7389], ["O", 0.4754, 0.3874, 0.8749], ["O", 0.9072, 0.0661, 0.7572], ["O", 0.6945, 0.3491, 0.8989], ["Be", 0.613, 0.1765, 0.8989], ["O", 0.8822, 0.048, 0.9149], ["Be", 0.7573, 0.9136, 0.8413], ["O", 0.8634, 0.9176, 0.7062], ["O", 0.4842, 0.3281, 0.8142], ["Be", 0.5434, 0.2831, 0.69]]}, "definitions": "The barrier for holes is the channel's valence edge less the insulator's, and that for electrons is the insulator's conduction edge less the channel's. By our own rule, the glass's valence edge passes over one filled level for every 20 anions, which in oxides usually puts it 0.2 to 0.7 eV under the highest, and with nitrogen can put it further. Its conduction edge passes over up to as many empty levels that are spread over fewer than ten atoms.", "run_times": ["r²SCAN and HSE06 on the channel's crystal (8 atoms): 8 s on 16 vCPUs (Intel Xeon).", "melt, quench and vibrations of the glass with PET-MAD, 6 runs (145 atoms): 3,187 to 4,800 s each on 4 vCPUs (AMD EPYC).", "r²SCAN relaxation of the glass in the DFT code, 6 runs (145 atoms): 124 to 585 s each on 16 vCPUs (AMD EPYC, Intel Xeon).", "levels of the glass in the DFT code, once with HSE06 and twice with dielectric-dependent PBE0, 6 runs (145 atoms): 192 to 377 s each on 16 vCPUs (AMD EPYC, Intel Xeon).", "melt and quench of the insulator on the channel with PET-MAD, 10 runs (314 atoms): 1,521 to 2,587 s each on 16 vCPUs (AMD EPYC).", "r²SCAN relaxation of the stack in the DFT code, 10 runs (410 atoms): 165 to 643 s each on 16 vCPUs (AMD EPYC, Intel Xeon)."]}